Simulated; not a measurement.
{"formula": "GaTaO4", "space_group": "P2/c", "property": "shifts of the vibrations at Γ with pressure", "method": {"name": "harmonic modes at Γ, from force constants by perturbation theory in r²SCAN, in cells with 2% less and more volume, with the shape and atoms relaxed", "program": "The DFT code, with our own scripts for the modes and their slopes", "known_error": "In our tests on 14 insulators without moments, half of 62 measured slopes, all under 10 cm⁻¹ per GPa, were met within 0.4, and nine in ten within 1.1."}, "notes": ["A Grüneisen parameter is −d ln ν/d ln V, and a slope is that times the frequency over the bulk modulus, both at zero pressure and 0 K.", "In our tests, two codes' Grüneisen parameters differed by up to 0.15 for lines above 170 cm⁻¹, and mostly by up to 0.4 for those from 90 to 150, and none under 90 was compared. For a line near 90 cm⁻¹ that pressure softens fast, they were −5.9 and −4.4.", "Polar modes are taken at their transverse frequencies.", "The cell's angles change too, so the axes' changes needn't add up to the volume's.", "The values leave out spin–orbit coupling.", "The remaining notes are on the crystal's structure and ground state.", "In a wide-gap oxide of Ti, V, Nb, Ta, Mo or W, the gap in r²SCAN is typically 0 to 15% below the measured edge of absorption, by our tests."], "values": {"highest_mode_slope_cm-1_per_GPa": 4.3, "highest_mode_gruneisen_parameter": 1.14, "least_gruneisen_parameter_of_modes_from_50_cm-1": -0.93, "modes": [{"frequency_cm-1": 116, "symmetry": "Bg", "allowed_in": "Raman", "gruneisen_parameter": 1.6, "slope_cm-1_per_GPa": 0.8, "kinetic_energy_and_motion": "Ta 88%"}, {"frequency_cm-1": 132, "symmetry": "Ag", "allowed_in": "Raman", "gruneisen_parameter": 0.7, "slope_cm-1_per_GPa": 0.4, "kinetic_energy_and_motion": "Ta 64%, Ga 31%"}, {"frequency_cm-1": 224, "symmetry": "Bu", "allowed_in": "infrared", "gruneisen_parameter": -0.93, "slope_cm-1_per_GPa": -0.9, "kinetic_energy_and_motion": "O 59%, Ga 31%"}, {"frequency_cm-1": 251, "symmetry": "Ag", "allowed_in": "Raman", "gruneisen_parameter": 2.27, "slope_cm-1_per_GPa": 2.6, "kinetic_energy_and_motion": "Ga 65%, Ta 29%"}, {"frequency_cm-1": 324, "symmetry": "Ag", "allowed_in": "Raman", "gruneisen_parameter": 0.19, "slope_cm-1_per_GPa": 0.3, "kinetic_energy_and_motion": "O 97%"}, {"frequency_cm-1": 382, "symmetry": "Ag", "allowed_in": "Raman", "gruneisen_parameter": 1.33, "slope_cm-1_per_GPa": 2.3, "kinetic_energy_and_motion": "O 100%; stretches Ga–O"}, {"frequency_cm-1": 449, "symmetry": "Ag", "allowed_in": "Raman", "gruneisen_parameter": 0.46, "slope_cm-1_per_GPa": 0.9, "kinetic_energy_and_motion": "O 97%"}, {"frequency_cm-1": 523, "symmetry": "Ag", "allowed_in": "Raman", "gruneisen_parameter": 1.53, "slope_cm-1_per_GPa": 3.6, "kinetic_energy_and_motion": "O 99%; stretches Ta–O"}, {"frequency_cm-1": 662, "symmetry": "Ag", "allowed_in": "Raman", "gruneisen_parameter": 1.41, "slope_cm-1_per_GPa": 4.2, "kinetic_energy_and_motion": "O 98%; stretches Ta–O and Ga–O"}, {"frequency_cm-1": 841, "symmetry": "Ag", "allowed_in": "Raman", "gruneisen_parameter": 1.14, "slope_cm-1_per_GPa": 4.3, "kinetic_energy_and_motion": "O 99%; stretches Ta–O and Ga–O"}], "other_modes_as_cm-1_and_gruneisen_parameter": [[164, 1.6], [193, 0.82], [208, 0.95], [224, 1.16], [231, 0.07], [231, -0.59], [265, 2.51], [283, 1.51], [331, 1.6], [345, 2.13], [352, 0.78], [367, 0.19], [419, 1.97], [477, 1.19], [481, 1.57], [491, 1.55], [517, 2.04], [543, 1.85], [591, 1.68], [626, 1.72], [635, 1.76], [726, 1.54], [776, 0.99]], "bulk_modulus_GPa": 221, "percent_change_of_axes_for_1_percent_of_volume": {"a": 0.3, "b": 0.39, "c": 0.31}}, "structure": {"cell": {"a": 4.595, "b": 5.574, "c": 4.966, "beta": 90.53}, "sites": [["Ga", "2e", 0, 0.1617, 0.25], ["Ta", "2f", 0.5, 0.6797, 0.25], ["O", "4g", 0.229, 0.1139, 0.9207], ["O", "4g", 0.2718, 0.386, 0.4194]], "relaxed_in": "r²SCAN", "starting_structure": "a calculated one from the Materials Cloud three-dimensional crystals database, as copied in the data set Massive Atomic Diversity"}, "ground_state": {"method": "r²SCAN", "program": "dft", "energy_above_hull_meV_per_atom": 0, "magnetic_order": "none"}, "notes_on_the_results": {"notes": ["A separate calculation of its harmonic spectrum, by frozen waves, found no imaginary mode at its own wavevectors."]}, "run_times": {"this_property": ["r²SCAN relaxation in a fixed cell, 7 runs (12 atoms, 300 k-points): from 10 s (3 steps) to 40 s (6 steps) on 16 vCPUs, summing to 2.6 min.", "r²SCAN DFPT Γ-point phonons with their ground state, 3 runs (12 atoms, 72 k-points): 59 s to 1.9 min each on 16 vCPUs (AMD EPYC), summing to 4.3 min.", "Together these used 1.8 vCPU-hours."]}}